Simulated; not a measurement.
{"material": "Al₀.₃₁₂₅Ga₀.₆₈₇₅N/Al₀.₅₆₂₅Ga₀.₄₃₇₅N on GaN(0001)", "family": "junctions of wurtzite nitrides and oxides", "design": {"substrate": "GaN", "face": "0001", "first": "Al0.3125Ga0.6875N", "second": "Al0.5625Ga0.4375N"}, "junction": "Al₀.₃₁₂₅Ga₀.₆₈₇₅N/Al₀.₅₆₂₅Ga₀.₄₃₇₅N on GaN(0001)", "substrate": "GaN", "face": "0001", "method": "VASP. Each layer is strained to the substrate's lattice and relaxed in r²SCAN+rVV10. Its band edges are HSE06's, plus the shift that spin–orbit coupling gives the valence edge in r²SCAN. A superlattice of the two, relaxed in r²SCAN, lines them up. An alloy's conduction edge is the centre of its lowest unfolded valley.", "check_against_measurements": {"summary": "Against ten measured wurtzite junctions, all with GaN or ZnO as one side, changes in the barrier for holes were worse than predicting none. That comes from ScAlN on GaN, which missed a second-hand value (Jin et al., 2020, as quoted by Lonergan et al., 2026) by 0.79 eV. Our DFT code gives the same barrier within 0.01, and the cause is unchecked. Scandium was left out of these rules after that was seen. The other nine missed by 0.07 on average, where their measured barriers average only 0.11 and none is over 0.25, so they miss the bar too. Of four barriers for electrons, two came out at about half the measured value, and one at over twice it. Larger barriers are unchecked, and the gaps weren't scored.", "properties": {"barrier for electrons": {"bar": "missed, with only four measured junctions against the six needed, which were 0.18 eV off on barriers that average 0.33", "least_change_taken_as_resolved": "0.35 eV"}, "barrier for holes": {"bar": "missed, with an error in a change of 0.25 eV, or 0.09 without one junction with scandium, where predicting no change has 0.17 and the bar is half of that", "least_change_taken_as_resolved": "0.35 eV"}}, "failed": {"barrier for holes, counting one junction with scandium, which was then left out of the family": "an error in a change of 0.25 eV, against a bar of 0.09 and 0.17 for predicting no change"}}, "limits": "The atoms are at rest and the interfaces abrupt. Each layer is taken as coherent and uniform, whether or not it could be grown so. This method's gaps are mostly too small, by up to about 0.3 eV in cubic III–V compounds, 0.5 in cubic II–VI ones and 0.9 in ZnO, so it can close a narrow gap that is really open. On this polar face the layers' polarisation gives them fields. The barriers are the steps at the interfaces, without those. An alloy's small cell can split its top valence bands without any strain, which lifts its valence edge. The small cell also mixes the valleys, so the conduction edge can lie 0.3 eV above the cell's lowest level, and is then uncertain by about 0.1. The line-up is the mean over two cuts of the alloy's cell, of which the first is shown.", "definition": "A barrier is the step in energy that a carrier meets in passing from the first layer into the second, as the mean of the superlattice's two interfaces. For electrons it is the second layer's conduction edge less the first's, and for holes the first layer's valence edge less the second's.", "barriers_eV": {"HSE06": {"electrons": 0.313, "holes": 0.107}, "HSE06 with spin–orbit coupling": {"electrons": 0.313, "holes": 0.109}}, "alignment_as_calculated": "of type I, with both carriers in the first layer, though its smaller barrier is near enough to zero for the method's error to change the type", "fields_along_0001_in_the_superlattices_layers_MV_per_cm": [-1.6, 1.1], "first_layer": {"material": "Al0.3125Ga0.6875N", "cell": "one special quasirandom structure of 32 atoms", "unstrained_a_by_Vegards_law_A": 3.157, "mean_strain_in_plane_percent": 0.79, "strain_along_growth_axis_percent": -0.25, "mean_tensile_stress_in_plane_GPa": 3.8, "mean_bond_lengths_A": {"Al–N": 1.904, "Ga–N": 1.953}, "band_gap_eV": {"HSE06": 3.796, "HSE06 with spin–orbit coupling": 3.795}, "HSE06_valleys_above_conduction_edge_eV": {"Γ": [0.0], "U": [1.82, 1.82, 1.81], "K": [2.54], "M": [2.58, 2.58, 2.59]}, "r2SCAN_splitting_of_top_two_valence_bands_by_strain_and_the_cells_low_symmetry_eV": 0.028, "structure_before_relaxing": {"cell_A": [[6.364, 0.0, 0.0], [-3.182, 5.511, 0.0], [0.0, 0.0, 10.182]], "symbols": ["Al", "N", "Ga", "N", "Al", "N", "Ga", "N", "Al", "N", "Ga", "N", "Ga", "N", "Ga", "N", "Ga", "N", "Al", "N", "Ga", "N", "Ga", "N", "Al", "N", "Ga", "N", "Ga", "N", "Ga", "N"], "positions_A": [[0.0, 1.837, 1.273], [0.0, 1.837, 3.182], [1.591, 0.919, 3.818], [1.591, 0.919, 0.636], [0.0, 1.837, 6.364], [0.0, 1.837, 8.273], [1.591, 0.919, 8.909], [1.591, 0.919, 5.727], [-1.591, 4.593, 1.273], [-1.591, 4.593, 3.182], [0.0, 3.674, 3.818], [0.0, 3.674, 0.636], [-1.591, 4.593, 6.364], [-1.591, 4.593, 8.273], [0.0, 3.674, 8.909], [0.0, 3.674, 5.727], [3.182, 1.837, 1.273], [3.182, 1.837, 3.182], [4.773, 0.919, 3.818], [4.773, 0.919, 0.636], [3.182, 1.837, 6.364], [3.182, 1.837, 8.273], [4.773, 0.919, 8.909], [4.773, 0.919, 5.727], [1.591, 4.593, 1.273], [1.591, 4.593, 3.182], [3.182, 3.674, 3.818], [3.182, 3.674, 0.636], [1.591, 4.593, 6.364], [1.591, 4.593, 8.273], [3.182, 3.674, 8.909], [3.182, 3.674, 5.727]]}, "structure_after_relaxing": {"cell_A": [[6.364, 0.0, 0.0], [-3.182, 5.511, 0.0], [0.0, 0.0, 10.204]], "symbols": ["Al", "N", "Ga", "N", "Al", "N", "Ga", "N", "Al", "N", "Ga", "N", "Ga", "N", "Ga", "N", "Ga", "N", "Al", "N", "Ga", "N", "Ga", "N", "Al", "N", "Ga", "N", "Ga", "N", "Ga", "N"], "positions_A": [[-0.003, 1.836, 1.273], [-0.037, 1.817, 3.164], [1.582, 0.918, 3.806], [1.553, 0.902, 0.685], [-0.005, 1.835, 6.351], [-0.003, 1.839, 8.25], [1.581, 0.923, 8.928], [1.556, 0.937, 5.763], [-1.589, 4.593, 1.259], [-1.589, 4.595, 3.149], [-0.0, 3.672, 3.796], [0.002, 3.67, 0.707], [-1.587, 4.592, 6.366], [-1.588, 4.591, 8.317], [0.002, 3.665, 8.939], [0.001, 3.634, 5.753], [3.185, 1.833, 1.273], [3.216, 1.814, 3.225], [4.781, 0.917, 3.802], [4.812, 0.899, 0.68], [3.189, 1.832, 6.354], [3.184, 1.836, 8.313], [4.782, 0.921, 8.93], [4.812, 0.937, 5.706], [1.589, 4.596, 1.271], [1.587, 4.636, 3.169], [3.181, 3.681, 3.795], [3.179, 3.713, 0.695], [1.589, 4.599, 6.356], [1.588, 4.593, 8.307], [3.18, 3.676, 8.939], [3.183, 3.677, 5.742]]}}, "second_layer": {"material": "Al0.5625Ga0.4375N", "cell": "one special quasirandom structure of 32 atoms", "unstrained_a_by_Vegards_law_A": 3.137, "mean_strain_in_plane_percent": 1.43, "strain_along_growth_axis_percent": -0.57, "mean_tensile_stress_in_plane_GPa": 6.7, "mean_bond_lengths_A": {"Al–N": 1.907, "Ga–N": 1.958}, "band_gap_eV": {"HSE06": 4.216, "HSE06 with spin–orbit coupling": 4.217}, "HSE06_valleys_above_conduction_edge_eV": {"Γ": [0.0], "U": [1.55, 1.55, 1.56], "K": [2.13], "M": [2.16, 2.17, 2.17]}, "r2SCAN_splitting_of_top_two_valence_bands_by_strain_and_the_cells_low_symmetry_eV": 0.149, "structure_before_relaxing": {"cell_A": [[6.364, 0.0, 0.0], [-3.182, 5.511, 0.0], [0.0, 0.0, 10.038]], "symbols": ["Al", "N", "Al", "N", "Ga", "N", "Al", "N", "Ga", "N", "Al", "N", "Al", "N", "Ga", "N", "Al", "N", "Ga", "N", "Al", "N", "Ga", "N", "Ga", "N", "Al", "N", "Al", "N", "Ga", "N"], "positions_A": [[0.0, 1.837, 1.255], [0.0, 1.837, 3.137], [1.591, 0.919, 3.764], [1.591, 0.919, 0.627], [0.0, 1.837, 6.274], [0.0, 1.837, 8.156], [1.591, 0.919, 8.783], [1.591, 0.919, 5.646], [-1.591, 4.593, 1.255], [-1.591, 4.593, 3.137], [0.0, 3.674, 3.764], [0.0, 3.674, 0.627], [-1.591, 4.593, 6.274], [-1.591, 4.593, 8.156], [0.0, 3.674, 8.783], [0.0, 3.674, 5.646], [3.182, 1.837, 1.255], [3.182, 1.837, 3.137], [4.773, 0.919, 3.764], [4.773, 0.919, 0.627], [3.182, 1.837, 6.274], [3.182, 1.837, 8.156], [4.773, 0.919, 8.783], [4.773, 0.919, 5.646], [1.591, 4.593, 1.255], [1.591, 4.593, 3.137], [3.182, 3.674, 3.764], [3.182, 3.674, 0.627], [1.591, 4.593, 6.274], [1.591, 4.593, 8.156], [3.182, 3.674, 8.783], [3.182, 3.674, 5.646]]}, "structure_after_relaxing": {"cell_A": [[6.364, 0.0, 0.0], [-3.182, 5.511, 0.0], [0.0, 0.0, 10.066]], "symbols": ["Al", "N", "Al", "N", "Ga", "N", "Al", "N", "Ga", "N", "Al", "N", "Al", "N", "Ga", "N", "Al", "N", "Ga", "N", "Al", "N", "Ga", "N", "Ga", "N", "Al", "N", "Al", "N", "Ga", "N"], "positions_A": [[0.008, 1.834, 1.248], [0.039, 1.856, 3.154], [1.594, 0.922, 3.758], [1.594, 0.955, 0.634], [0.009, 1.836, 6.264], [0.036, 1.815, 8.214], [1.596, 0.917, 8.791], [1.628, 0.901, 5.65], [-1.592, 4.598, 1.264], [-1.593, 4.593, 3.229], [-0.002, 3.669, 3.766], [-0.003, 3.639, 0.668], [-1.591, 4.597, 6.245], [-1.592, 4.638, 8.152], [-0.004, 3.68, 8.779], [-0.002, 3.709, 5.663], [3.175, 1.836, 1.251], [3.143, 1.86, 3.15], [4.77, 0.926, 3.756], [4.771, 0.957, 0.694], [3.175, 1.838, 6.261], [3.143, 1.815, 8.158], [4.765, 0.919, 8.789], [4.739, 0.904, 5.709], [1.593, 4.589, 1.264], [1.594, 4.55, 3.217], [3.184, 3.667, 3.775], [3.185, 3.636, 0.659], [1.592, 4.587, 6.244], [1.59, 4.594, 8.14], [3.184, 3.674, 8.77], [3.185, 3.669, 5.682]]}}, "superlattice_before_relaxing": {"cell_A": [[6.364, 0.0, 0.0], [-3.182, 5.511, 0.0], [0.0, 0.0, 30.406]], "symbols": ["Al", "N", "Ga", "N", "Al", "N", "Ga", "N", "Al", "N", "Ga", "N", "Ga", "N", "Ga", "N", "Ga", "N", "Al", "N", "Ga", "N", "Ga", "N", "Al", "N", "Ga", "N", "Ga", "N", "Ga", "N", "Al", "N", "Ga", "N", "Al", "N", "Ga", "N", "Ga", "N", "Al", "N", "Al", "N", "Ga", "N", "Al", "N", "Al", "N", "Ga", "N", "Al", "N", "Ga", "N", "Al", "N", "Al", "N", "Ga", "N", "Al", "N", "Ga", "N", "Al", "N", "Ga", "N", "Ga", "N", "Al", "N", "Al", "N", "Ga", "N", "Al", "N", "Al", "N", "Ga", "N", "Al", "N", "Al", "N", "Ga", "N", "Ga", "N", "Al", "N"], "positions_A": [[-0.003, 1.836, 1.273], [-0.037, 1.817, 3.164], [1.582, 0.918, 3.806], [1.553, 0.902, 0.685], [-0.005, 1.835, 6.351], [-0.003, 1.839, 8.25], [1.581, 0.923, 8.928], [1.556, 0.937, 5.763], [-1.589, 4.593, 1.259], [-1.589, 4.595, 3.149], [-0.0, 3.672, 3.796], [0.002, 3.67, 0.707], [-1.587, 4.592, 6.366], [-1.588, 4.591, 8.317], [0.002, 3.665, 8.939], [0.001, 3.634, 5.753], [3.185, 1.833, 1.273], [3.216, 1.814, 3.225], [4.781, 0.917, 3.802], [4.812, 0.899, 0.68], [3.189, 1.832, 6.354], [3.184, 1.836, 8.313], [4.782, 0.921, 8.93], [4.812, 0.937, 5.706], [1.589, 4.596, 1.271], [1.587, 4.636, 3.169], [3.181, 3.681, 3.795], [3.179, 3.713, 0.695], [1.589, 4.599, 6.356], [1.588, 4.593, 8.307], [3.18, 3.676, 8.939], [3.183, 3.677, 5.742], [-0.003, 1.836, 11.477], [-0.037, 1.817, 13.369], [1.582, 0.918, 14.011], [1.553, 0.902, 10.889], [-1.589, 4.593, 11.464], [-1.589, 4.595, 13.353], [-0.0, 3.672, 14.0], [0.002, 3.67, 10.911], [3.185, 1.833, 11.477], [3.216, 1.814, 13.429], [4.781, 0.917, 14.006], [4.812, 0.899, 10.884], [1.589, 4.596, 11.475], [1.587, 4.636, 13.373], [3.181, 3.681, 13.999], [3.179, 3.713, 10.899], [0.008, 1.834, 16.554], [0.039, 1.856, 18.461], [1.594, 0.922, 19.064], [1.594, 0.955, 15.941], [0.009, 1.836, 21.57], [0.036, 1.815, 23.52], [1.596, 0.917, 24.097], [1.628, 0.901, 20.956], [-1.592, 4.598, 16.57], [-1.593, 4.593, 18.535], [-0.002, 3.669, 19.072], [-0.003, 3.639, 15.974], [-1.591, 4.597, 21.551], [-1.592, 4.638, 23.458], [-0.004, 3.68, 24.085], [-0.002, 3.709, 20.969], [3.175, 1.836, 16.557], [3.143, 1.86, 18.457], [4.77, 0.926, 19.062], [4.771, 0.957, 16.0], [3.175, 1.838, 21.567], [3.143, 1.815, 23.464], [4.765, 0.919, 24.095], [4.739, 0.904, 21.015], [1.593, 4.589, 16.57], [1.594, 4.55, 18.524], [3.184, 3.667, 19.081], [3.185, 3.636, 15.965], [1.592, 4.587, 21.55], [1.59, 4.594, 23.446], [3.184, 3.674, 24.076], [3.185, 3.669, 20.988], [0.008, 1.834, 26.62], [0.039, 1.856, 28.527], [1.594, 0.922, 29.13], [1.594, 0.955, 26.007], [-1.592, 4.598, 26.636], [-1.593, 4.593, 28.601], [-0.002, 3.669, 29.138], [-0.003, 3.639, 26.04], [3.175, 1.836, 26.623], [3.143, 1.86, 28.523], [4.77, 0.926, 29.129], [4.771, 0.957, 26.067], [1.593, 4.589, 26.636], [1.594, 4.55, 28.59], [3.184, 3.667, 29.148], [3.185, 3.636, 26.031]]}, "superlattice_after_relaxing": {"cell_A": [[6.364, 0.0, 0.0], [-3.182, 5.511, 0.0], [0.0, 0.0, 30.406]], "symbols": ["Al", "N", "Ga", "N", "Al", "N", "Ga", "N", "Al", "N", "Ga", "N", "Ga", "N", "Ga", "N", "Ga", "N", "Al", "N", "Ga", "N", "Ga", "N", "Al", "N", "Ga", "N", "Ga", "N", "Ga", "N", "Al", "N", "Ga", "N", "Al", "N", "Ga", "N", "Ga", "N", "Al", "N", "Al", "N", "Ga", "N", "Al", "N", "Al", "N", "Ga", "N", "Al", "N", "Ga", "N", "Al", "N", "Al", "N", "Ga", "N", "Al", "N", "Ga", "N", "Al", "N", "Ga", "N", "Ga", "N", "Al", "N", "Al", "N", "Ga", "N", "Al", "N", "Al", "N", "Ga", "N", "Al", "N", "Al", "N", "Ga", "N", "Ga", "N", "Al", "N"], "positions_A": [[0.002, 1.838, 1.254], [-0.034, 1.816, 3.15], [1.581, 0.915, 3.791], [1.554, 0.903, 0.647], [-0.005, 1.835, 6.339], [-0.003, 1.84, 8.245], [1.581, 0.924, 8.924], [1.555, 0.935, 5.754], [-1.59, 4.592, 1.23], [-1.589, 4.594, 3.127], [-0.0, 3.671, 3.777], [0.002, 3.668, 0.669], [-1.586, 4.591, 6.359], [-1.588, 4.591, 8.317], [0.003, 3.665, 8.938], [0.0, 3.634, 5.743], [3.178, 1.835, 1.262], [3.214, 1.814, 3.216], [4.782, 0.915, 3.783], [4.808, 0.9, 0.692], [3.19, 1.832, 6.342], [3.184, 1.836, 8.309], [4.783, 0.921, 8.926], [4.813, 0.936, 5.694], [1.589, 4.589, 1.25], [1.589, 4.632, 3.154], [3.182, 3.681, 3.779], [3.179, 3.708, 0.655], [1.589, 4.598, 6.344], [1.588, 4.593, 8.304], [3.18, 3.676, 8.937], [3.184, 3.677, 5.733], [-0.003, 1.836, 11.481], [-0.038, 1.815, 13.379], [1.584, 0.92, 14.02], [1.552, 0.904, 10.893], [-1.59, 4.595, 11.465], [-1.59, 4.598, 13.359], [-0.001, 3.673, 14.0], [0.003, 3.67, 10.918], [3.185, 1.833, 11.478], [3.217, 1.814, 13.434], [4.779, 0.92, 14.02], [4.812, 0.899, 10.887], [1.59, 4.598, 11.479], [1.589, 4.64, 13.384], [3.182, 3.68, 14.005], [3.179, 3.714, 10.904], [-0.003, 1.835, 16.557], [0.032, 1.858, 18.461], [1.595, 0.924, 19.057], [1.588, 0.957, 15.984], [0.01, 1.836, 21.578], [0.036, 1.815, 23.528], [1.597, 0.917, 24.108], [1.629, 0.902, 20.953], [-1.592, 4.592, 16.572], [-1.593, 4.591, 18.534], [-0.002, 3.671, 19.075], [-0.002, 3.635, 15.958], [-1.591, 4.599, 21.555], [-1.593, 4.639, 23.463], [-0.005, 3.681, 24.096], [-0.001, 3.711, 20.972], [3.185, 1.836, 16.546], [3.149, 1.86, 18.448], [4.769, 0.926, 19.071], [4.776, 0.96, 15.937], [3.173, 1.838, 21.573], [3.142, 1.816, 23.47], [4.764, 0.92, 24.108], [4.738, 0.904, 21.022], [1.592, 4.597, 16.556], [1.592, 4.553, 18.514], [3.183, 3.667, 19.08], [3.184, 3.639, 15.959], [1.592, 4.588, 21.561], [1.591, 4.594, 23.455], [3.184, 3.673, 24.089], [3.183, 3.669, 20.988], [0.009, 1.835, 26.635], [0.041, 1.859, 28.538], [1.588, 0.923, 29.156], [1.595, 0.955, 26.019], [-1.591, 4.599, 26.655], [-1.589, 4.592, 28.624], [0.001, 3.665, 29.169], [-0.004, 3.638, 26.05], [3.174, 1.834, 26.646], [3.142, 1.857, 28.549], [4.777, 0.923, 29.15], [4.77, 0.958, 26.081], [1.591, 4.588, 26.651], [1.59, 4.548, 28.603], [3.181, 3.669, 29.165], [3.186, 3.634, 26.048]]}, "run_times": ["r²SCAN+rVV10 relaxation of a strained layer in VASP, 2 runs (32 atoms): 610 to 1,131 s each on 16 vCPUs (AMD EPYC).", "r²SCAN and HSE06 levels of a strained layer in VASP, 2 runs (32 atoms): 1,163 to 1,461 s each on 16 vCPUs (AMD EPYC, Intel Xeon).", "r²SCAN levels of a strained layer, without and with spin–orbit coupling, in VASP, 2 runs (32 atoms): 455 to 733 s each on 16 vCPUs (AMD EPYC).", "r²SCAN relaxation of the superlattice in VASP, 2 runs (96 atoms): 751 to 1,071 s each on 60 vCPUs (AMD EPYC, Intel Xeon)."]}